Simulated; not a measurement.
{"property": "energy of a planar fault in a random alloy", "host": "GaAs", "host_structure": "zinc-blende", "alloy": "GaAs(1−x)Sb(x) at x = 0.5", "fault": "intrinsic stacking fault on (1 1 1)", "series": ["The intrinsic stacking fault on (1 1 1) in zinc-blende GaAs(1−x)Sb(x)"], "definition": "The energy is the excess over the same cell before it slips, for each unit of area. It's the mean over six planes, each slipped in turn in its three directions, with no atoms changing places, and so with no segregation. The alloy is taken as random, in the host's structure, and needn't be stable so.", "method": "r²SCAN, with plane waves and PAW, in a leaning periodic cell of 144 atoms with no vacuum, and one fault in its 20 Å. The cell is a special quasirandom one of our own making, with as many guests in each plane, annealed so that their pairs, and the changes in those on slipping, are near a random alloy's. Its volume and atoms were relaxed. After each slip the atoms and the cell's height relaxed again. The plane waves faded out smoothly about a cutoff of 390 eV, with Gaussian smearing of 0.02 eV, and energies are taken to zero width. It was relaxed on 2×2×1 k-points, and its energy is on 3×3×1. The DFT code's search for lower electronic states ran on each final structure, and included magnetic ones. HSE06 and PBEsol repeated every slip as single points on r²SCAN's structures, at 300 and 300 eV. The structures were scaled by 0.999 for PBEsol, which brings the pure host to that functional's own volume. HSE06 took the coarser mesh, and its energies add r²SCAN's change from that to the finer one. There is no spin–orbit coupling, and no vibration or temperature. r²SCAN took 3 such cells, from different seeds, and the energy is their mean. The other methods took the first alone, and add r²SCAN's change from that to the mean. The details below are the first's.", "known_errors": "The changes from the pure host missed their check against six measured alloys, of Cu, Ag, Ni and Ge. All fell, as measured, but five fell too far, and the median error was 91% (19 mJ/m²). In Cu that can take the energy below zero, where the measured ones stay positive. The one semiconductor was GeSi, whose measured change is within its own error. Real alloys needn't be random. Denser k-meshes moved three metallic alloys' energies by about 2 mJ/m² or less, which is up to a third of a small one. Six pure metals in this short cell were within 3 mJ/m² of their own records, which is 16% for Ag. Dilute cells from different seeds can be alike, and then understate the error.", "fault_energy_mJ_per_m2": {"r2SCAN": 47.1, "HSE06": 40.4, "PBEsol": 43.4}, "agreement": "The methods agree on the sign. They span 6.7, or 15% of their mean size.", "by_cell_r2SCAN_mJ_per_m2": [46.8, 47.0, 47.6], "by_slip_mJ_per_m2": {"r2SCAN": [51.2, 49.1, 45.9, 43.3, 50.6, 40.9, 47.8, 43.3, 46.1, 44.6, 38.3, 51.4, 47.9, 49.3, 47.0, 48.2, 45.7, 51.9], "HSE06": [44.3, 42.4, 39.1, 36.7, 44.0, 34.2, 41.0, 36.6, 39.4, 38.0, 31.7, 44.7, 41.2, 42.6, 40.4, 41.4, 38.9, 45.2], "PBEsol": [47.2, 45.0, 42.2, 39.7, 47.2, 37.6, 44.1, 39.8, 42.4, 41.1, 35.1, 47.6, 43.8, 45.3, 43.1, 44.6, 42.0, 47.8]}, "standard_deviation_of_single_slips_r2SCAN_mJ_per_m2": 3.7, "at_the_fault_r2SCAN": {"on_the_coarser_mesh_mJ_per_m2": 46.9, "expansion_along_the_normal_ang": 0.034, "bonds_across_a_plane": {"As–Ga": {"count": 18.0, "mean_ang": 2.486}, "Ga–Sb": {"count": 18.0, "mean_ang": 2.633}}}, "before_the_slip_r2SCAN": {"a_ang": 5.9, "a_over_the_host's": 1.0409, "bonds_in_the_cell": {"As–Ga": {"count": 144.0, "mean_ang": 2.486}, "Ga–Sb": {"count": 144.0, "mean_ang": 2.629}}, "mean_bader_charges_e": {"Ga": 0.57, "Sb": -0.4, "As": -0.74}, "cell_ang": [[12.516, -7.226, 0.0], [0.0, 14.452, 0.0], [0.0, 0.0, 20.438]], "atoms_ang": ["Ga 2.223 1.292 0.351", "Ga 4.182 4.726 0.517", "Ga 6.235 1.188 0.451", "Ga 8.200 4.722 0.492", "Ga 10.415 1.036 0.290", "Ga 0.107 11.974 0.507", "Ga 1.998 8.494 0.329", "Ga 4.066 -2.299 0.334", "Ga 6.224 8.459 0.553", "Ga 8.311 -2.272 0.521", "Ga 10.496 -6.012 0.424", "Ga 0.168 4.846 0.329", "Sb 2.147 1.225 3.004", "As 4.243 4.807 3.033", "As 6.234 1.234 2.958", "As 8.257 4.800 2.963", "Sb 10.370 1.188 2.916", "As -0.013 12.026 2.988", "Sb 2.109 8.411 2.949", "Sb 4.193 -2.358 2.961", "As 6.283 8.382 3.011", "As 8.280 -2.378 3.000", "Sb 10.413 -6.047 3.015", "Sb 0.028 4.810 2.973", "Ga 4.289 2.473 3.907", "Ga 6.278 6.012 3.862", "Ga 8.212 2.457 3.717", "Ga 10.365 5.875 3.726", "Ga -0.012 9.699 3.791", "Ga 1.992 -1.255 3.896", "Ga 4.294 9.599 3.729", "Ga 6.333 -1.086 3.866", "Ga 8.239 -4.763 3.769", "Ga 10.327 -1.272 3.829", "Ga 0.012 2.400 3.967", "Ga 2.202 5.944 3.924", "As 4.181 2.437 6.398", "As 6.221 5.963 6.380", "Sb 8.246 2.399 6.356", "Sb 10.411 6.052 6.361", "Sb 0.038 9.643 6.403", "As 2.108 -1.118 6.358", "Sb 4.184 9.636 6.329", "As 6.231 -1.134 6.358", "Sb 8.330 -4.807 6.410", "Sb 10.434 -1.260 6.456", "As 0.082 2.429 6.430", "As 2.158 5.928 6.410", "Ga 0.100 0.084 7.169", "Ga 2.130 3.567 7.236", "Ga 4.179 0.050 7.113", "Ga 6.146 3.646 7.310", "Ga 8.235 -0.047 7.326", "Ga 10.392 3.604 7.234", "Ga 0.151 7.145 7.250", "Ga 2.126 11.015 7.193", "Ga 4.193 7.122 7.159", "Ga 6.232 -3.456 7.204", "Ga 8.187 7.169 7.322", "Ga 10.551 -3.731 7.337", "Sb -0.023 0.089 9.803", "As 2.081 3.584 9.738", "Sb 4.202 0.041 9.782", "As 6.234 3.600 9.809", "As 8.342 0.006 9.796", "Sb 10.354 3.595 9.822", "As 0.001 7.130 9.720", "Sb 2.123 10.828 9.812", "Sb 4.201 7.136 9.781", "Sb 6.301 -3.582 9.825", "As 8.298 7.220 9.831", "As 10.469 -3.617 9.805", "Ga 2.108 1.316 10.743", "Ga 4.132 4.646 10.585", "Ga 6.356 1.258 10.688", "Ga 8.199 4.874 10.664", "Ga 10.452 1.061 10.503", "Ga -0.010 12.066 10.637", "Ga 1.993 8.304 10.585", "Ga 4.206 -2.378 10.845", "Ga 6.326 8.393 10.733", "Ga 8.475 -2.336 10.567", "Ga 10.295 -5.956 10.665", "Ga 0.042 4.780 10.515", "As 2.137 1.188 13.239", "Sb 4.180 4.760 13.211", "As 6.202 1.220 13.198", "As 8.276 4.851 13.132", "Sb 10.369 1.218 13.132", "Sb 0.020 12.124 13.236", "Sb 2.137 8.430 13.213", "As 4.220 -2.351 13.309", "As 6.296 8.446 13.224", "Sb 8.307 -2.427 13.197", "As 10.377 -6.036 13.150", "Sb 0.015 4.764 13.155", "Ga 4.171 2.318 14.143", "Ga 6.318 6.078 13.958", "Ga 8.186 2.488 13.968", "Ga 10.292 6.070 13.909", "Ga -0.011 9.652 14.054", "Ga 2.209 -1.146 14.110", "Ga 4.290 9.719 14.085", "Ga 6.211 -1.105 14.102", "Ga 8.355 -4.917 14.058", "Ga 10.417 -1.209 14.076", "Ga -0.001 2.251 13.956", "Ga 2.091 5.992 14.201", "As 4.170 2.363 16.650", "Sb 6.220 6.027 16.580", "Sb 8.250 2.380 16.620", "Sb 10.414 6.081 16.533", "Sb 0.062 9.627 16.663", "As 2.221 -1.188 16.602", "As 4.191 9.695 16.578", "As 6.193 -1.203 16.603", "As 8.276 -4.813 16.536", "Sb 10.409 -1.224 16.673", "Sb 0.049 2.396 16.588", "As 2.126 6.017 16.667", "Ga 0.163 -0.095 17.374", "Ga 2.217 3.664 17.489", "Ga 4.198 0.020 17.490", "Ga 6.123 3.573 17.581", "Ga 8.194 -0.092 17.544", "Ga 10.397 3.631 17.457", "Ga 0.103 7.139 17.548", "Ga 2.209 10.936 17.465", "Ga 4.103 7.337 17.364", "Ga 6.251 -3.601 17.329", "Ga 8.303 7.354 17.451", "Ga 10.309 -3.723 17.394", "Sb 0.109 -0.034 19.992", "As 2.186 3.630 19.987", "As 4.206 0.050 19.975", "As 6.182 3.544 20.082", "As 8.269 0.010 20.031", "Sb 10.418 3.573 20.067", "As 0.030 7.200 19.994", "As 2.101 10.866 19.974", "Sb 4.142 7.204 20.001", "Sb 6.235 -3.557 19.985", "Sb 8.323 7.216 20.062", "Sb 10.433 -3.547 20.009"]}, "run_times": ["r²SCAN relaxation of the perfect crystal, in the DFT code (2 atoms): 9 s on 8 vCPUs (AMD EPYC).", "r²SCAN relaxation and single point of the perfect alloy, in the DFT code, 3 runs (144 atoms): 435 to 559 s each on 16 vCPUs (AMD EPYC).", "r²SCAN relaxation and single point of the alloy, slipped on one plane, in the DFT code, 54 runs (144 atoms): 429 to 821 s each on 16 vCPUs (AMD EPYC).", "HSE06 single points on r²SCAN's structures, in the DFT code (144 atoms): 262 s on one H100.", "PBEsol search for the perfect crystal's volume, in the DFT code (2 atoms): 3 s on 8 vCPUs (AMD EPYC).", "PBEsol single points on r²SCAN's structures, in the DFT code, 19 runs (144 atoms): 181 to 247 s each on 16 vCPUs (AMD EPYC)."]}